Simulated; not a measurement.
{"formula": "In2Se3", "space_group": "Cc", "property": "relaxed structure and formation energy", "method": {"name": "r²SCAN+rVV10", "program": "dft", "known_error": "On compounds with a large volume per atom in our tests, it missed measured formation enthalpies by 0.06 eV per atom and volumes by 1.7% on average. Its competing phases and elements may have used any of our builds. Put on one zero, their energies agreed within 0.13 meV per atom in nine of ten, but about one magnetic run in fifty ended in another state."}, "notes": ["A learned potential took the relaxation's first steps, and DFT finished it. No distortion of lower symmetry was looked for, except any that an order of spins or orbitals brings, so the crystal may be unstable against one.", "The hull is built from a list of measured and predicted phases of these elements, in the same method. Most of those were relaxed by a learned potential and then loosely by DFT, which in a few left the potential's cell as it was.", "A label such as In1 counts that element's sites, in the structure's order.", "The formation energy is relative to fcc In and trigonal Se."], "caution": "Some of these results are doubtful; see the notes after them.", "structure": {"cell": {"a": 7.093, "b": 12.275, "c": 7.077, "beta": 109.23}, "sites": [["In", "4a", 0, 0.0847, 0], ["In", "4a", 0.0281, 0.2558, 0.5036], ["Se", "4a", 0.1249, 0.4243, 0.3517], ["Se", "4a", 0.138, 0.2669, 0.8956], ["Se", "4a", 0.1781, 0.0801, 0.3912]], "relaxed_in": "r²SCAN+rVV10", "before_relaxation": {"source": "a calculated one from the Alexandria database", "space_group": "Cc", "cell": {"a": 7.229, "b": 12.589, "c": 7.196, "beta": 109.05}, "sites": [["In", "4a", 0, 0.0849, 0], ["In", "4a", 0.0294, 0.2541, 0.5043], ["Se", "4a", 0.1273, 0.4203, 0.3534], ["Se", "4a", 0.1399, 0.2645, 0.8952], ["Se", "4a", 0.1742, 0.0792, 0.39]]}}, "values": {"formation_energy_eV_per_atom": -0.665, "energy_above_hull_meV_per_atom": 9, "cohesive_energy_eV_per_atom": 3.34, "band_gap_eV": 1.01, "gap_is_direct": true, "least_direct_gap_eV": 1.01, "density_g_per_cm3": 5.33, "volume_Å3_per_atom": 29.09, "magnetic_order": "none", "dimensions_of_bonding": 3, "is_polar": true, "nearest_neighbours_Å": {"In–Se": 2.52}, "neighbours": {"In1": "4 Se (1 at 2.52, 1 at 2.63 and 2 at 2.64 Å) [InSe₄ tetrahedron, angles 100 to 121°]", "In2": "4 Se (1 at 2.53, 2 at 2.63 and 1 at 2.64 Å) [InSe₄ tetrahedron, angles 103 to 112°]", "Se1": "2 In at 2.52 and 2.53 Å (101° apart)", "Se2": "3 In (2 at 2.63 and 1 at 2.64 Å)", "Se3": "3 In (1 at 2.63 and 2 at 2.64 Å)"}, "shortest_distances_of_other_pairs_Å": {"In–In": 3.88}, "lowest_mixture_of_other_formulas": [{"formula": "In11Se16", "space_group": "P-4m2", "share_of_atoms": 0.982, "formation_energy_eV_per_atom": -0.661, "structure_is_by_analogy": true}, {"formula": "Se", "share_of_atoms": 0.018}], "energy_above_that_mixture_meV_per_atom": -16}, "measured": ["Measured on In2Se3 (phase not stated): band gap 1.25 eV (298 K).", "Measured on In2Se3 (alpha, 3R rhombohedral, R3m): band gap 1.42 eV (single crystal, UV-vis absorption).", "Measured on In2Se3 (α): band gap 1.35 eV.", "Measured on In2Se3 (phase not stated): cohesive energy 3.05 eV per atom (heats of formation).", "Measured on In2Se3 (hexagonal): density 5.8 g/cm³ (298 K).", "Measured on In2Se3 (hexagonal): formation enthalpy -343 kJ/mol.", "Measured on In2Se3 (α): formation enthalpy -344 kJ/mol (298.15 K, combustion calorimetry).", "Measured on In2Se3 (phase not stated): smallest direct gap 1.42 eV (direct).", "Measured on In2Se3 (R-3m): volume 27.85 Å³/atom (diffraction)."], "notes_on_the_results": {"notes": ["Through its 4 Se, each In shares corners with 7 In (In–Se–In 101 to 106°).", "The crystal lies 9 meV per atom above another structure of this formula, one built by analogy with a form of In₂S₃, in space group I4_1/amd. That structure has a formation energy of −0.674 eV per atom and 27.2 Å³ per atom, and is listed with 40 atoms in its primitive cell. On its own mesh of k-points, that structure's gap is 0.7 eV in r²SCAN+rVV10 (a full calculation, which looks between those k-points, may find it up to 1 eV narrower, or closed).", "Another structure of this formula, a measured one (COD 2106380) in space group P6_1, lies 4 meV per atom below the crystal, which counts as a tie, and has nearly the same volume.", "The relaxed crystal is itself among the listed phases, one built by analogy with a form of Ga₂Se₃.", "No moments survive from a start with parallel spins.", "The band gap is direct, at Γ.", "At its size, the gap in r²SCAN+rVV10 is typically 20 to 40% too narrow, by our tests, and can be under half the real one."]}, "run_times": {"relaxation_and_ground_state": ["The learned potential PET-MAD, first guess at the structure, which DFT may not use (10 atoms): 9 s on 4 vCPUs (AMD EPYC).", "r²SCAN+rVV10 single point (10 atoms, 36 k-points, spin-polarised): 23 s on 4 vCPUs (AMD EPYC).", "r²SCAN+rVV10 single point (10 atoms, 135 k-points): 14 s on 16 vCPUs (AMD EPYC).", "r²SCAN+rVV10 relaxation (10 atoms, 36 k-points, 6 steps): 14 s on 16 vCPUs (AMD EPYC).", "r²SCAN+rVV10 single point with band energies (10 atoms, 36 k-points, bands at 64 k-points): 11 s on 16 vCPUs (AMD EPYC).", "r²SCAN+rVV10 single point with band energies (10 atoms, 36 k-points, bands at 5 k-points): 15 s on 4 vCPUs (AMD EPYC).", "Together these used 14 vCPU-minutes."]}}